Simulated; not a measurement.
{"formula": "K2PoCl8", "space_group": "C2/m", "property": "relaxed structure and formation energy", "method": {"name": "r²SCAN+rVV10", "program": "our DFT code", "known_error": "On compounds with a large volume per atom in our tests, it missed measured formation enthalpies by 0.06 eV per atom and volumes by 1.7% on average."}, "notes": ["The values with spin–orbit coupling rest on a further run, with no atom moved. All the others leave it out. In our tests on six compounds, our DFT code and VASP differed by 0.01 eV per atom on average in the coupling's effect on the formation energy.", "The hull is built from a list of measured and predicted phases of these elements, in the same method. Most of those were relaxed by a learned potential and then loosely by DFT, which in a few left the potential's cell as it was.", "Without spin–orbit coupling, which lowers free atoms of Tl, Pb, Bi and Po, the cohesive energy is too high.", "The density takes Po's mass number as 209.", "A label such as Cl1 counts that element's sites, in the structure's order.", "The formation energy is relative to bcc K, simple cubic Po and Cl₂ molecules.", "Our list of phases has no other structure of this formula, so none was compared.", "Nearly all the compounds of Po from which the hull is built are copies of like elements' compounds, so a missing competing phase is likelier than usual.", "Polonium has no stable isotope, so this crystal is radioactive.", "Without spin–orbit coupling, the gap in r²SCAN+rVV10 of a compound of Pb, Bi or Po can be far wider than the real one, as it is in PbTe and Bi₂Te₃.", "With spin–orbit coupling a gap in r²SCAN+rVV10 is usually too narrow, so it needn't be nearer the real one than the gap without."], "structure": {"cell": {"a": 11.398, "b": 9.023, "c": 7.794, "beta": 115.71}, "sites": [["K", "4i", 0.2623, 0, 0.6219], ["Po", "2a", 0, 0, 0], ["Cl", "4i", 0.2245, 0, 0.9861], ["Cl", "4i", 0.4224, 0, 0.3671], ["Cl", "8j", 0.085, 0.1983, 0.2711]], "relaxed_in": "r²SCAN+rVV10", "before_relaxation": {"source": "a guess, made by putting other elements into another crystal's structure, with its cell estimated from like compounds, by learned potentials and a fit to DFT's volumes", "space_group": "C2/m", "cell": {"a": 12.957, "b": 8.972, "c": 7.535, "beta": 118.65}, "sites": [["K", "4i", 0.2705, 0, 0.6456], ["Po", "2a", 0, 0, 0], ["Cl", "4i", 0.1968, 0, 0.9844], ["Cl", "4i", 0.4179, 0, 0.376], ["Cl", "8j", 0.0882, 0.2007, 0.2859]]}}, "values": {"formation_energy_eV_per_atom": -1.304, "energy_above_hull_meV_per_atom": 52, "cohesive_energy_eV_per_atom": 2.65, "band_gap_eV": 3.24, "gap_is_direct": true, "least_direct_gap_eV": 3.24, "density_g_per_cm3": 2.62, "volume_Å3_per_atom": 32.82, "magnetic_order": "none", "formation_energy_with_spin_orbit_eV_per_atom": -1.252, "band_gap_with_spin_orbit_eV": 2.64, "least_direct_gap_with_spin_orbit_eV": 2.69, "dimensions_of_bonding": 3, "is_polar": false, "nearest_neighbours_Å": {"Cl–Cl": 2.06, "Po–Cl": 2.61, "K–Cl": 3.05}, "neighbours": {"K": "6 Cl at 3.05 to 3.23 Å [1 more Cl at 3.56 Å]", "Po": "6 Cl at 2.61 Å [PoCl₆ octahedron, angles 86 to 94°]", "Cl1": "1 Po at 2.61 Å and 1 K at 3.05 Å", "Cl2": "1 Cl at 2.06 Å and 1 K at 3.23 Å", "Cl3": "1 Po at 2.61 Å and 2 K at 3.14 and 3.16 Å"}, "lowest_mixture_of_other_formulas": [{"formula": "K2PoCl6", "space_group": "P2_1/c", "share_of_atoms": 0.818, "formation_energy_eV_per_atom": -1.611, "structure_is_by_analogy": true}, {"formula": "Cl2", "space_group": "Cmce", "share_of_atoms": 0.182, "formation_energy_eV_per_atom": -0.207, "structure_is_from": "the Materials Project"}], "energy_above_that_mixture_meV_per_atom": 52}, "notes_on_the_results": {"notes": ["DFT reaches this structure both by itself and after a learned potential has taken the relaxation's first steps. No distortion of lower symmetry was looked for, except any that an order of spins or orbitals brings, so the crystal may be unstable against one.", "No moments survive from a start with parallel spins.", "The band gap is direct, at a point near k = (0.28, 0, −0.34). The valence bands are as high at a point near k = (0.2, 0.2, −0.2), to within 0.01 eV. Here k is in the reciprocal axes of the conventional cell."]}, "run_times": {"relaxation_and_ground_state": ["The learned potential PET-MAD, first guess at the structure, which DFT may not use (11 atoms): 12 s on 4 vCPUs (AMD EPYC).", "Our DFT code, r²SCAN+rVV10 single point, 3 runs (11 atoms): from 25 s (18 k-points) to 1.9 min (24 k-points, spin-polarised) on 4 vCPUs (Intel Xeon), summing to 4.0 min.", "Our DFT code, r²SCAN+rVV10 single point (11 atoms, 100 k-points): 9 s on 16 vCPUs (Intel Xeon).", "Our DFT code, r²SCAN+rVV10 relaxation, 4 runs (11 atoms): from 12 s (36 k-points, 2 steps) to 2.8 min (24 k-points, 24 steps) on 16 vCPUs (Intel Xeon), summing to 5.2 min.", "Our DFT code, r²SCAN+rVV10 single point with band energies, 2 runs (11 atoms, 36 k-points): 13 s (bands at 46 k-points) and 14 s (bands at 64 k-points) on 16 vCPUs (Intel Xeon).", "Our DFT code, r²SCAN+rVV10 single point with band energies (11 atoms, 36 k-points, bands at 15 k-points): 30 s on 4 vCPUs (Intel Xeon).", "Our DFT code, r²SCAN+rVV10+SOC single point with band energies, 2 runs (11 atoms, 18 k-points): 43 s (bands at 10 k-points) and 2.9 min (with a search for the band edges over many further k-points) on 16 vCPUs.", "Together these used 2.8 vCPU-hours."]}}